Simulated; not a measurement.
{"series": "recombinative desorption, as the site's atoms change (reaction: Cl* + H* → HCl(g); crystal: Si₀.₅Ge₀.₅; face: (001)-2×1; cover of the other sites: none; site: the two atoms of one dimer; strain: that of growth on Si)", "what_changes": "the site's atoms", "about": "These values are gathered from the members' own records, and the series may have further members that aren't given here. A pair of members is compared in the methods that have both. The methods disagree on it if two put it in opposite orders, each by more than any stated margin, and it's otherwise too close to tell if one is within that margin. Signs are counted likewise. A percentage is null where the mean size is within the margin. Agreement between methods doesn't show that they're right.", "quantities": [{"quantity": "the largest rise on the whole way from the reactants to the products, any desorption included, in eV", "methods_and_checks": ["Plane-wave PAW DFT on slabs in the DFT code, with no zero-point terms. A learned potential proposed the structures, r²SCAN+rVV10 converged them, and any other method is a single point on those. This sort of step missed our check against measurements. Against 6 measured barriers to the desorption of H₂ from Si, Ge and diamond, and of HCl and HBr from Ge, with zero-point terms added and the lowest of our mechanisms for each, r²SCAN+rVV10 was off by 0.33 eV on average (15% of their mean size), and too high in 4. On the same structures the error was 0.34 eV (15%) in HSE06-D3(BJ), 0.43 eV (19%) in rev-vdW-DF2, 0.49 eV (21%) in RPBE. Of 8 differences over 0.3 eV between those cases, r²SCAN+rVV10 had the right sign in 8, and was off by 0.63 eV (39%) on average. Most of the references rest on desorption peaks with an assumed prefactor, and are uncertain by about 15%. The largest misses, on diamond, are each for one mechanism. RPBE has no dispersion term, so can put a state that dispersion binds, as it does a large adsorbed molecule, far too high. The methods' agreement is therefore also counted without it."], "members": [{"member": "at the two atoms of one dimer (Ge–Cl and Ge–H)", "note": "Its own record lists a doubt.", "r²SCAN+rVV10": 1.87, "HSE06-D3(BJ)": 1.82, "rev-vdW-DF2": 1.52, "RPBE": 1.53}, {"member": "at the two atoms of one dimer (Si–Cl and Ge–H)", "note": "No saddle was found. Its own record lists a doubt.", "r²SCAN+rVV10": 2.41, "HSE06-D3(BJ)": 2.35, "rev-vdW-DF2": 2.04, "RPBE": 1.78}, {"member": "at the two atoms of one dimer (Si–Cl and Si–H)", "note": "No saddle was found, and the barrier is unknown."}], "agreement": {"margin": 0.03, "all methods but RPBE": {"on_each_member's_sign": {"agree": 2, "disagree": 0}, "on_each_pair's_order": {"agree": 1, "disagree": 0}}, "all methods": {"on_each_member's_sign": {"agree": 2, "disagree": 0}, "on_each_pair's_order": {"agree": 1, "disagree": 0}}, "HSE06-D3(BJ) against r²SCAN+rVV10": {"on_each_member's_sign": {"agree": 2, "disagree": 0}, "on_each_pair's_order": {"agree": 1, "disagree": 0}, "mean_difference": -0.055, "mean_absolute_difference_as_percent_of_the_mean_size": 2.6, "mean_absolute_difference_in_changes_between_members_as_percent_of_their_mean_size": 1.9}, "rev-vdW-DF2 against r²SCAN+rVV10": {"on_each_member's_sign": {"agree": 2, "disagree": 0}, "on_each_pair's_order": {"agree": 1, "disagree": 0}, "mean_difference": -0.36, "mean_absolute_difference_as_percent_of_the_mean_size": 16.8, "mean_absolute_difference_in_changes_between_members_as_percent_of_their_mean_size": 3.7}, "RPBE against r²SCAN+rVV10": {"on_each_member's_sign": {"agree": 2, "disagree": 0}, "on_each_pair's_order": {"agree": 1, "disagree": 0}, "mean_difference": -0.485, "mean_absolute_difference_as_percent_of_the_mean_size": 22.7, "mean_absolute_difference_in_changes_between_members_as_percent_of_their_mean_size": 53.7}}}, {"quantity": "the reaction energy, in eV", "methods_and_checks": ["Plane-wave PAW DFT on slabs in the DFT code, with no zero-point terms. A learned potential proposed the structures, r²SCAN+rVV10 converged them, and any other method is a single point on those. This sort of step missed our check against measurements. Against 6 measured barriers to the desorption of H₂ from Si, Ge and diamond, and of HCl and HBr from Ge, with zero-point terms added and the lowest of our mechanisms for each, r²SCAN+rVV10 was off by 0.33 eV on average (15% of their mean size), and too high in 4. On the same structures the error was 0.34 eV (15%) in HSE06-D3(BJ), 0.43 eV (19%) in rev-vdW-DF2, 0.49 eV (21%) in RPBE. Of 8 differences over 0.3 eV between those cases, r²SCAN+rVV10 had the right sign in 8, and was off by 0.63 eV (39%) on average. Most of the references rest on desorption peaks with an assumed prefactor, and are uncertain by about 15%. The largest misses, on diamond, are each for one mechanism. RPBE has no dispersion term, so can put a state that dispersion binds, as it does a large adsorbed molecule, far too high. The methods' agreement is therefore also counted without it."], "members": [{"member": "at the two atoms of one dimer (Ge–Cl and Ge–H)", "note": "Its own record lists a doubt.", "r²SCAN+rVV10": 1.87, "HSE06-D3(BJ)": 1.82, "rev-vdW-DF2": 1.52, "RPBE": 1.21}, {"member": "at the two atoms of one dimer (Si–Cl and Ge–H)", "note": "Its own record lists a doubt.", "r²SCAN+rVV10": 2.41, "HSE06-D3(BJ)": 2.35, "rev-vdW-DF2": 2.04, "RPBE": 1.71}, {"member": "at the two atoms of one dimer (Si–Cl and Si–H)", "r²SCAN+rVV10": 2.83, "HSE06-D3(BJ)": 2.75, "rev-vdW-DF2": 2.52, "RPBE": 2.2}], "agreement": {"margin": 0.03, "all methods but RPBE": {"on_each_member's_sign": {"agree": 3, "disagree": 0}, "on_each_pair's_order": {"agree": 3, "disagree": 0}}, "all methods": {"on_each_member's_sign": {"agree": 3, "disagree": 0}, "on_each_pair's_order": {"agree": 3, "disagree": 0}}, "HSE06-D3(BJ) against r²SCAN+rVV10": {"on_each_member's_sign": {"agree": 3, "disagree": 0}, "on_each_pair's_order": {"agree": 3, "disagree": 0}, "mean_difference": -0.0633, "mean_absolute_difference_as_percent_of_the_mean_size": 2.7, "mean_absolute_difference_in_changes_between_members_as_percent_of_their_mean_size": 3.1}, "rev-vdW-DF2 against r²SCAN+rVV10": {"on_each_member's_sign": {"agree": 3, "disagree": 0}, "on_each_pair's_order": {"agree": 3, "disagree": 0}, "mean_difference": -0.343, "mean_absolute_difference_as_percent_of_the_mean_size": 14.5, "mean_absolute_difference_in_changes_between_members_as_percent_of_their_mean_size": 6.3}, "RPBE against r²SCAN+rVV10": {"on_each_member's_sign": {"agree": 3, "disagree": 0}, "on_each_pair's_order": {"agree": 3, "disagree": 0}, "mean_difference": -0.663, "mean_absolute_difference_as_percent_of_the_mean_size": 28.0, "mean_absolute_difference_in_changes_between_members_as_percent_of_their_mean_size": 7.3}}}]}